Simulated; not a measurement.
{"formula": "La6As2Se3S", "space_group": "C2/m", "property": "electric field gradients and quadrupole couplings", "method": {"name": "r²SCAN+rVV10", "program": "dft", "known_error": "In our tests on 74 crystals, 83 quadrupole couplings of various elements lay typically 10% from the measured ones, and within 25% four times in five, though small ones can be far off."}, "notes": ["The gradients are for atoms at rest. Vzz is the tensor's principal value of largest size. A coupling is the size of eQVzz/h, for the isotope's tabulated quadrupole moment Q (Stone, IAEA, INDC(NDS)-0833, 2021). A site's number counts its element's sites in the structure's order."], "caution": "Some of these results are doubtful; see the notes after them.", "values": {"sites": {"La1": {"Vzz_1e21_V_per_m2": 4.19, "asymmetry": 0.19, "isotope": "139La", "quadrupole_coupling_size_MHz": 20.8, "highest_NQR_line_MHz": 4.45}, "La2": {"Vzz_1e21_V_per_m2": 0.41, "asymmetry": 0.11, "isotope": "139La", "quadrupole_coupling_size_MHz": 2.04, "highest_NQR_line_MHz": 0.436}, "La3": {"Vzz_1e21_V_per_m2": -4.4, "asymmetry": 0.03, "isotope": "139La", "quadrupole_coupling_size_MHz": 21.9, "highest_NQR_line_MHz": 4.7}, "As": {"Vzz_1e21_V_per_m2": 0.82, "asymmetry": 0.6, "Vzz_axis": "at 49° to its shortest bond (to La)", "isotope": "75As", "quadrupole_coupling_size_MHz": 6.2, "highest_NQR_line_MHz": 3.28}, "Se1": {"Vzz_1e21_V_per_m2": -2.03, "asymmetry": 0.34}, "Se2": {"Vzz_1e21_V_per_m2": -1.06, "asymmetry": 0.62}, "S": {"Vzz_1e21_V_per_m2": -0.67, "asymmetry": 0.32, "isotope": "33S", "quadrupole_coupling_size_MHz": 1.12, "highest_NQR_line_MHz": 0.571}}}, "structure": {"cell": {"a": 18.774, "b": 4.295, "c": 8.607, "beta": 103.74}, "sites": [["La", "4i", 0.1623, 0, 0.5862], ["La", "4i", 0.1686, 0, 0.0785], ["La", "4i", 0.4987, 0, 0.2606], ["As", "4i", 0.3343, 0, 0.1681], ["Se", "2a", 0, 0, 0], ["Se", "4i", 0.332, 0, 0.666], ["S", "2c", 0, 0, 0.5]], "relaxed_in": "r²SCAN+rVV10", "starting_structure": "a calculated one from the Alexandria database"}, "ground_state": {"method": "r²SCAN+rVV10", "program": "dft", "energy_above_hull_meV_per_atom": 7, "magnetic_order": "none"}, "notes_on_the_results": {"notes": ["At As, a coarser mesh of k-points changes the gradient by 9%.", "By Löwdin's projections, As's p orbital along the axis of Vzz holds 1.31 electrons, and the two across it 1.31 each on average. These counts move charge from anions to cations, so they compare only between sites with like neighbours, and to about 0.03 electron. In our tests an imbalance of under 0.2 electron followed the gradient poorly.", "At La1, La2, La3, Se1, Se2 and S, a coarser mesh of k-points may change the gradient by up to a quarter, or by 0.04 × 10²¹ V/m² where it is small."]}, "run_times": {"this_property": ["r²SCAN+rVV10 single point with electric field gradients, 2 runs (12 atoms): 22 s (288 k-points) and 38 s (600 k-points) on 16 vCPUs (AMD EPYC).", "r²SCAN+rVV10 single point (12 atoms, 288 k-points): 30 s on 16 vCPUs (AMD EPYC).", "Together these used 24 vCPU-minutes."]}}